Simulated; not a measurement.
{"formula": "Sr2SnO4", "space_group": "Cmce", "property": "phonon spectrum", "method": {"name": "harmonic phonons by finite displacements in r²SCAN", "program": "Our DFT code for the forces and phonopy 4.13 for the interpolation, with our own scripts for the force constants and sums", "known_error": "In our tests of r²SCAN, 11 of 136 crystals with a measured structure had an imaginary mode, and in 7 crystals whose lowest mode was at 20i to 73i cm⁻¹, VASP's lay within 9 cm⁻¹ of it."}, "notes": ["The force constants are from frozen waves at 6 distinct wavevectors, on a superlattice that is at least 11 Å across.", "The LO–TO splitting is from Born charges and ε∞ found by perturbation theory in our DFT code with r²SCAN.", "The zone's boundary is listed only where a wave doubles the cell.", "The dispersion's lines are in the reciprocal axes of the conventional cell, and run from Γ up to the wave that doubles the primitive cell. A point with * is interpolated, which is least sure for the lowest branches, and can make a real mode imaginary. At ζ = 0 the longitudinal modes have their shift for that direction.", "A negative frequency is an imaginary one.", "Wavevectors q are in the reciprocal axes of the conventional cell. After ≡ comes the shortest equivalent one.", "The values leave out spin–orbit coupling.", "The remaining notes are on the crystal's structure and ground state.", "The gap in r²SCAN is typically 20 to 30% too narrow, by our tests."], "caution": "Some of these results are doubtful; see the notes after them.", "structure": {"cell": {"a": 5.719, "b": 12.534, "c": 5.806}, "sites": [["Sr", "8f", 0, 0.1469, 0.4873], ["Sn", "4a", 0, 0, 0], ["O", "8e", 0.25, 0.4834, 0.25], ["O", "8f", 0, 0.1628, 0.0466]], "relaxed_in": "r²SCAN", "starting_structure": "a calculated one from the Materials Project"}, "values": {"has_imaginary_modes": true, "most_imaginary_frequency_cm-1": -53, "most_imaginary_at": "q = (1, 0, 0) ≡ (0, 1, 0)", "highest_frequency_cm-1": 767, "optical_frequencies_at_gamma_cm-1": [19, 47, 81, 100, 120, 124, 124, 126, 138, 140, 151, 167, 180, 183, 189, 202, 211, 215, 230, 252, 257, 260, 272, 276, 283, 327, 346, 356, 359, 362, 395, 497, 548, 550, 564, 574, 664, 678, 767], "frequencies_at_zone_boundary_cm-1": {"q = (1, 0, 0) ≡ (0, 1, 0)": [-53, -23, 66, 68, 99, 100, 110, 112, 114, 129, 130, 143, 145, 155, 166, 168, 176, 191, 199, 213, 220, 225, 241, 261, 265, 273, 275, 285, 338, 342, 344, 375, 389, 420, 498, 548, 564, 603, 636, 664, 678, 767], "q = (1, 0, 1/2) ≡ (0, 1, 1/2)": [58, 58, 65, 65, 86, 86, 120, 120, 129, 129, 138, 138, 156, 156, 161, 161, 185, 185, 208, 208, 211, 211, 242, 242, 297, 297, 303, 303, 318, 318, 367, 367, 407, 407, 530, 530, 569, 569, 622, 622, 754, 754], "q = (0, 0, 1/2)": [66, 66, 73, 73, 81, 81, 98, 98, 111, 111, 143, 143, 165, 165, 171, 171, 185, 185, 195, 195, 226, 226, 254, 254, 284, 284, 311, 311, 328, 328, 365, 365, 423, 423, 531, 531, 551, 551, 622, 622, 759, 759], "q = (1/2, 1/2, 0)": [68, 68, 94, 94, 102, 102, 123, 123, 131, 131, 144, 144, 151, 151, 181, 181, 199, 199, 209, 209, 225, 225, 236, 236, 277, 277, 308, 308, 337, 337, 362, 362, 397, 397, 521, 521, 565, 565, 631, 631, 753, 753], "q = (1/2, 1/2, 1/2)": [86, 86, 87, 87, 94, 94, 105, 105, 125, 125, 140, 140, 141, 141, 183, 183, 194, 194, 236, 236, 247, 247, 258, 258, 278, 278, 281, 281, 319, 319, 387, 387, 408, 408, 511, 511, 562, 562, 671, 671, 729, 729]}, "dispersion_cm-1": {"(ζ, 0, 0)": {"ζ = 0": [0, 0, 0, 19, 47, 81, 120, 124, 124, 126, 138, 140, 151, 161, 167, 180, 183, 189, 207, 211, 215, 230, 252, 257, 272, 276, 283, 327, 346, 356, 359, 362, 395, 406, 497, 548, 550, 564, 574, 678, 731, 767], "ζ = 1/2*": [66, 74, 88, 94, 104, 107, 114, 118, 128, 138, 142, 143, 152, 158, 181, 189, 195, 197, 209, 215, 224, 224, 226, 242, 272, 286, 300, 318, 332, 340, 352, 370, 390, 402, 524, 529, 549, 570, 631, 631, 752, 754], "ζ = 1": [-53, -23, 66, 68, 99, 100, 110, 112, 114, 129, 130, 143, 145, 155, 166, 168, 176, 191, 199, 213, 220, 225, 241, 261, 265, 273, 275, 285, 338, 342, 344, 375, 389, 420, 498, 548, 564, 603, 636, 664, 678, 767]}, "(0, ζ, 0)": {"ζ = 0": [0, 0, 0, 19, 47, 81, 100, 120, 124, 124, 126, 140, 140, 151, 167, 180, 189, 202, 211, 212, 215, 230, 257, 257, 260, 272, 276, 283, 327, 356, 359, 361, 395, 418, 497, 548, 564, 574, 660, 664, 678, 767], "ζ = 1/2*": [-21, -17, 43, 49, 81, 89, 105, 114, 116, 120, 142, 142, 148, 150, 155, 160, 194, 201, 204, 212, 217, 227, 251, 260, 261, 274, 275, 283, 332, 345, 353, 371, 395, 419, 492, 551, 564, 586, 651, 664, 678, 767], "ζ = 1": [-53, -23, 66, 68, 99, 100, 110, 112, 114, 129, 130, 143, 145, 155, 166, 168, 176, 191, 199, 213, 220, 225, 241, 261, 265, 273, 275, 285, 338, 342, 344, 375, 389, 420, 498, 548, 564, 603, 636, 664, 678, 767]}, "(0, 0, ζ)": {"ζ = 0": [0, 0, 0, 19, 47, 81, 100, 120, 124, 124, 127, 138, 140, 167, 168, 180, 183, 189, 202, 211, 216, 230, 252, 259, 260, 272, 283, 327, 346, 356, 359, 362, 395, 437, 497, 549, 550, 564, 574, 664, 742, 767], "ζ = 1/4*": [44, 46, 62, 65, 69, 81, 109, 109, 112, 121, 123, 131, 138, 174, 175, 178, 183, 186, 205, 208, 211, 228, 246, 263, 274, 277, 297, 314, 342, 349, 356, 363, 406, 434, 507, 548, 551, 562, 583, 653, 748, 765], "ζ = 1/2": [66, 66, 73, 73, 81, 81, 98, 98, 111, 111, 143, 143, 165, 165, 171, 171, 185, 185, 195, 195, 226, 226, 254, 254, 284, 284, 311, 311, 328, 328, 365, 365, 423, 423, 531, 531, 551, 551, 622, 622, 759, 759]}}, "density_of_states": {"bin_width_cm-1": 40, "percent_of_modes": [1, 6, 12, 14, 10, 9, 8, 7, 5, 5, 3, 0, 2, 4, 4, 1, 3, 0, 4, 1], "percent_imaginary": 0.2}, "mean_frequency_cm-1": null, "zero_point_energy_meV_per_atom": null, "vibrational_entropy_J_per_K_mol_atoms": null, "isochoric_heat_capacity_J_per_K_mol_atoms": null}, "ground_state": {"method": "r²SCAN", "program": "our DFT code", "energy_above_hull_meV_per_atom": 0, "magnetic_order": "none"}, "notes_on_the_results": {"notes": ["There are imaginary modes at 1 of the 6 wavevectors that were calculated. The lowest calculated mode is 53i cm⁻¹ at the zone-boundary point q = (1, 0, 0) ≡ (0, 1, 0). It has 72% of its kinetic energy on O and 28% on Sr. O moves furthest. So the crystal would distort at 0 K, unless zero-point motion prevents it. Heat can make such a structure stable, which harmonic phonons can't show.", "The optical frequencies at Γ are without the shift of the longitudinal modes, which takes none above the highest.", "The sums over the modes don't count as values, since they need every mode to be real. With every imaginary mode, which is 0.2% of all, taken as a real one of the same size, the sums over the zone give a mean frequency of 284 cm⁻¹, a zero-point energy of 52.8 meV per atom, and at 298 K an entropy of 25.2 and a heat capacity of 20.7 J/(K·mol of atoms). The lowest gap in the spectrum runs from 437 to 492 cm⁻¹."]}, "run_times": {"this_property": ["Our DFT code, r²SCAN single point, 62 runs: from 19 s (14 atoms, 48 k-points) to 77 s (28 atoms, 24 k-points) on 4 vCPUs (Intel Xeon), summing to 51 min.", "Our DFT code, r²SCAN DFPT permittivity and Born charges with their ground state (14 atoms, 48 k-points, further k-points of its own for the field's response): 14 s on 16 vCPUs (AMD EPYC).", "phonopy, phonon spectrum and thermal properties from given force constants (14 atoms): 4 s on 4 vCPUs (AMD EPYC).", "phonopy, phonon density of states from given force constants (14 atoms): 3 s on 4 vCPUs (AMD EPYC).", "phonopy, phonon dispersion from given force constants (14 atoms): 2 s on 4 vCPUs (AMD EPYC).", "Together these used 3.5 vCPU-hours."]}}